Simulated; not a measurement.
{"formula": "Fe2O3", "space_group": "R-3c", "property": "relaxed structure and ground state", "method": {"name": "LDA", "program": "dft", "in_general": "The crystal is relaxed with density functional theory in a plane-wave PAW code, using LDA, the local density approximation, with spin. DFT starts from a learned potential's guess (PET-MAD or PET-OMat) where that lies near the starting structure, and from the starting structure too where the guess goes far. A few collinear magnetic orders are tried wherever a moment survives, and the relaxation keeps the starting symmetry unless such an order lowers it. All this is at 0 K, for perfectly ordered crystals, without zero-point energy, spin–orbit coupling, a Hubbard U or long-range dispersion forces.", "caveats": ["The ground state's runs didn't search the filling of the open d or f shell, so a state of lower energy, perhaps with a gap, may have been missed.", "Its PAW files were made for PBE, and in tests two programs' LDA formation energies typically differed by 0.01 eV per atom, and by 0.02 in oxides."]}, "structure": {"cell": {"a": 4.648, "c": 13.077}, "sites": [["Fe", "12c", 0, 0, 0.1552], ["O", "18e", 0.315, 0, 0.25]], "relaxed_in": "LDA", "starting_structure": "a measured one from the Crystallography Open Database", "before_relaxation": {"space_group": "R-3c", "cell": {"a": 5.036, "c": 13.747}, "sites": [["Fe", "12c", 0, 0, 0.1448], ["O", "18e", 0.3061, 0, 0.25]]}}, "values": {"volume_Å3_per_atom": 8.16, "density_g_per_cm3": 6.5, "formation_energy_eV_per_atom": -1.536, "band_gap_eV": 0.0, "magnetic_order": "antiferromagnetic", "net_spin_moment_μB_per_formula_unit": 0.0, "largest_atomic_spin_moment_μB": 0.94}, "measured": ["Measured at an unlisted temperature: a = 5.036 Å and c = 13.747 Å (Maslen et al., Acta Crystallographica B, 1994; COD 2101167). The relaxed volume is 19.0% smaller. In the measured cell, the relaxed fractional coordinates put every atom within 0.15 Å of its measured place."], "notes_on_the_results": {"notes": ["Relaxed Fe₂O₃: space group R-3c, 10 atoms in the primitive cell, 8.16 Å³ per atom, 6.50 g/cm³", "Neighbours: Fe has 6 O (3 at 1.85 and 3 at 1.92 Å) [FeO₆ octahedron, angles 83 to 97°]. O has 4 Fe (2 at 1.85 and 2 at 1.92 Å). The shortest Fe–Fe distance is 2.48 Å.", "Formation energy: −1.536 eV per atom, from hcp Fe (space group P6_3/mmc; LDA puts this form 160 meV per atom lower than bcc Fe) and O₂ molecules.", "Magnetism: undecided, since the lowest states are too close to rank with confidence. One has a net moment of 2.0 μB per formula unit, and the results here are for another, which is antiferromagnetic, with no net moment. Spins are parallel out to 2.48 Å, and opposed in 1/3 of the Fe–Fe pairs at 2.70 Å and in 2/3 at 3.28 Å. The spins form (012) layers 1.3 to 2.1 Å apart, two up and two down. The moments within atomic spheres, whose radii are about 0.4 of each atom's shortest bond and so grow with it, are Fe ±0.94; O ±0.05 and ±0.02 μB.", "This is the lowest state found from 27 collinear starts. On the structure relaxed from parallel spins, rougher runs with fewer k-points give the states these energies in meV per Fe, by the share of Fe–Fe pairs that are opposed: parallel, 0; this order (none at 2.50 Å, 1/3 at 2.70 Å, 2/3 at 3.26 Å and 1/3 at 3.46 Å), +19.1; half at 2.50 Å, none at 2.70 Å, half at 3.26 Å and half at 3.46 Å, +24; all at 2.50 Å, none at 2.70 Å, all at 3.26 Å and all at 3.46 Å, +25. With each relaxed and with the full k-points, this state lies 0.5 meV per Fe below parallel spins. The list leaves out further states, from +25 up.", "This order strains the crystal by up to 1.8% and shifts atoms by up to 0.05 Å, which is averaged out in the structure above.", "Band gap (LDA): none, so it is a metal. The density of states at the Fermi level, averaged over about 0.1 eV, is 0.72 per eV per atom."]}, "run_times": {"this_calculation": ["LDA single point, 27 runs: from 4 s (10 atoms, 245 k-points, light settings) to 26 s (10 atoms, 11×11×11 k-mesh, spin-polarised) on 4 vCPUs (Intel Xeon), summing to 5.4 min.", "LDA single point, 8 runs (spin-polarised): from 5 s (20 atoms, 160 k-points, light settings) to 21 s (20 atoms, 686 k-points) on 16 vCPUs, summing to 91 s.", "LDA relaxation, 9 runs (spin-polarised): from 5 s (10 atoms, 448 k-points, 6 steps) to 17 s (20 atoms, 224 k-points, 7 steps) on 16 vCPUs, summing to 85 s.", "LDA single point, 2 runs (spin-polarised, light settings): 24 s (10 atoms, 245 k-points) and 3.0 min (20 atoms, 200 k-points) on 4 vCPUs (Intel Xeon).", "LDA single point (10 atoms, 245 k-points, spin-polarised, light settings): 22 s on 16 vCPUs (Intel Xeon).", "LDA single point with band energies (20 atoms, 686 k-points, bands at 392 k-points, spin-polarised): 38 s on 16 vCPUs (AMD EPYC).", "Together these used 98 vCPU-minutes."]}}